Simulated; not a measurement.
{"formula": "Hf2Co3Si4", "space_group": "Pbcn", "property": "surface energy and work function", "of": {"face": "(1 1 0)", "termination": "Hf, with Si at 0.12 Å beneath it as cut"}, "method": {"name": "r²SCAN on a slab", "program": "dft", "known_error": "In our r²SCAN tests, work functions were 0.2 eV too low on average and up to 0.7 (37 faces of 16 crystals), and five elements' mean surface energies within 21% of measurement; compounds' are untested."}, "notes": ["The slab has no spin, so any moment that Co would take up at the face is left out.", "The surface stress is rough: in our test on one face of a metal, it went from 0.8 to 1.9 N/m with the mesh and the thickness.", "The cut breaks 17.4 Hf–Si (2.75 to 2.81 Å), 14.0 Hf–Co (2.86 to 3.02 Å), 10.5 Co–Si (2.28 to 2.39 Å), 3.5 Co–Co (2.60 Å), 3.5 Hf–Hf (3.25 Å) and 3.5 Si–Si (2.58 Å) bonds per nm², for the two new faces together.", "The slab is bare and stoichiometric. A learned potential (PET-OMat) chose its cut and starting positions, from which r²SCAN relaxed it. A reconstruction may have been missed, and no other thickness was tried.", "The values leave out spin–orbit coupling."], "caution": "Some of these results are doubtful; see the notes after them.", "structure": {"cell": {"a": 6.681, "b": 5.158, "c": 13.584}, "sites": [["Hf", "8d", 0.1015, 0.23, 0.1456], ["Co", "4c", 0, 0.7237, 0.25], ["Co", "8d", 0.2227, 0.0066, 0.4818], ["Si", "8d", 0.0178, 0.2846, 0.5685], ["Si", "8d", 0.2463, 0.0208, 0.8133]], "relaxed_in": "r²SCAN", "starting_structure": "a calculated one from the Materials Project", "slab": {"atoms": 108, "thickness_A": 12.2, "surface_cell": {"a": 8.44, "b": 13.58, "gamma": 90.0}}}, "values": {"surface_energy_J_per_m2": 2.01, "work_function_eV": 4.5, "tensile_surface_stress_averaged_over_directions_N_per_m": 3.1, "outer_atoms_move_out_from_slab_middle_A": {"Hf": -0.16}}, "ground_state": {"method": "r²SCAN", "program": "dft", "energy_above_hull_meV_per_atom": 0, "magnetic_order": "none"}, "notes_on_the_results": {"notes": ["Another cut of this face, which the learned potential puts about as low or lower, wasn't calculated to the end or failed a check.", "The remaining notes are on the crystal's structure and ground state.", "An estimate puts this formula's other structure higher. It rests on a stored DFT result in the DFT code's r²SCAN."]}, "run_times": {"this_property": ["The learned potential PET-OMat, first guess at the structure, which DFT may not use (36 atoms): 8 s on 4 vCPUs (Intel Xeon).", "The learned potential PET-OMat, screening and relaxations of candidate slabs, 4 runs: from 87 s (at most 112 atoms, 1 face) to 5.7 min (at most 112 atoms, 11 faces) on 16 vCPUs, summing to 11 min.", "r²SCAN relaxation in a fixed cell, 6 runs (cell with vacuum): from 1.9 min (36 atoms, 42 k-points, 6 steps) to 5.6 min (108 atoms, 15 k-points, 6 steps) on 16 vCPUs (Intel Xeon), summing to 23 min.", "r²SCAN single point, 10 runs: from 85 s (36 atoms, 495 k-points) to 6.3 min (108 atoms, 28 k-points, cell with vacuum) on 16 vCPUs, summing to 31 min.", "Together these used 17 vCPU-hours.", "These runs were for 6 cuts of its faces together."]}}